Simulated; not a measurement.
{"formula": "Cu3CrF8", "space_group": "C2", "property": "phonon spectrum", "method": {"name": "harmonic phonons by finite displacements in r²SCAN+U", "program": "Our DFT code for the forces and phonopy 4.13 for the interpolation, with our own scripts for the force constants and sums", "known_error": "In our tests of r²SCAN, 11 of 136 crystals with a measured structure had an imaginary mode, and in 7 crystals whose lowest mode was at 20i to 73i cm⁻¹, VASP's lay within 9 cm⁻¹ of it."}, "notes": ["The force constants are from frozen waves at 6 distinct wavevectors, on a superlattice that is at least 10 Å across. The softest waves were calculated again with more k-points.", "The electrons are smeared by 0.15 eV, which weakens any anomaly that comes from the Fermi surface.", "The zone's boundary is listed only where a wave doubles the cell.", "The forces are those of its calculated ferrimagnetic order at 0 K.", "r²SCAN can invent an imaginary mode in a magnetic metal: in our test it gave a stable ferromagnet (hcp Co) a large one, in two programs.", "The k-points can move a metal's low modes far: in our tests a denser mesh raised one by half in one metal, and made a large imaginary one real in another.", "The dispersion's lines are in the reciprocal axes of the conventional cell, and run from Γ up to the wave that doubles the primitive cell. A point with * is interpolated, which is least sure for the lowest branches, and can make a real mode imaginary.", "A negative frequency is an imaginary one.", "Wavevectors q are in the reciprocal axes of the conventional cell. After ≡ comes the shortest equivalent one.", "The remaining notes are on the crystal's structure and ground state.", "r²SCAN+U can choose the wrong magnetic order, or give one to a crystal that really has none.", "With a U, an order of the d orbitals can distort a crystal far more than it really does."], "caution": "Some of these results are doubtful; see the notes after them.", "values": {"has_imaginary_modes": true, "most_imaginary_frequency_cm-1": -65, "most_imaginary_at": "q = (1, 0, 0) ≡ (0, 1, 0)", "highest_frequency_cm-1": 576, "optical_frequencies_at_gamma_cm-1": [21, 70, 102, 103, 125, 140, 148, 161, 164, 184, 198, 210, 210, 214, 228, 232, 234, 256, 285, 292, 299, 333, 342, 377, 396, 406, 412, 437, 454, 480, 517, 517, 562], "frequencies_at_zone_boundary_cm-1": {"q = (1, 0, 0) ≡ (0, 1, 0)": [-65, -5, 72, 77, 88, 94, 111, 119, 123, 134, 140, 159, 191, 197, 198, 212, 225, 237, 244, 246, 259, 271, 286, 293, 327, 344, 368, 399, 412, 421, 442, 455, 497, 516, 520, 563], "q = (1/2, 1/2, 1/2)": [-44, 43, 73, 74, 90, 103, 114, 120, 140, 154, 167, 175, 186, 188, 203, 210, 228, 234, 236, 249, 273, 284, 286, 293, 307, 338, 359, 395, 412, 418, 445, 465, 490, 508, 521, 568], "q = (1/2, 1/2, 0)": [34, 39, 78, 86, 95, 100, 112, 119, 134, 154, 160, 172, 184, 193, 201, 208, 217, 235, 238, 258, 272, 286, 290, 302, 309, 360, 361, 364, 410, 418, 443, 452, 488, 516, 523, 576], "q = (0, 0, 1/2)": [36, 49, 60, 62, 86, 99, 115, 128, 148, 157, 162, 172, 178, 184, 197, 200, 231, 236, 241, 255, 272, 283, 290, 305, 308, 359, 362, 368, 411, 415, 430, 474, 484, 505, 520, 566], "q = (1, 0, 1/2) ≡ (0, 1, 1/2)": [44, 51, 72, 74, 90, 96, 104, 132, 144, 148, 161, 170, 181, 191, 195, 210, 217, 237, 240, 249, 273, 279, 282, 302, 310, 357, 364, 368, 414, 422, 428, 479, 498, 504, 523, 566]}, "dispersion_cm-1": {"(ζ, 0, 0)": {"ζ = 0": [0, 0, 0, 21, 70, 102, 103, 125, 140, 148, 161, 164, 184, 198, 210, 210, 214, 228, 232, 234, 256, 285, 292, 299, 333, 342, 377, 396, 406, 412, 437, 454, 480, 517, 517, 562], "ζ = 1/2*": [32, 52, 78, 82, 89, 94, 123, 125, 135, 136, 169, 174, 183, 194, 200, 208, 217, 233, 241, 258, 269, 285, 291, 301, 308, 359, 362, 363, 411, 418, 443, 453, 488, 516, 523, 576], "ζ = 1": [-65, -5, 72, 77, 88, 94, 111, 119, 123, 134, 140, 159, 191, 197, 198, 212, 225, 237, 244, 246, 259, 271, 286, 293, 327, 344, 368, 399, 412, 421, 442, 455, 497, 516, 520, 563]}, "(0, ζ, 0)": {"ζ = 0": [0, 0, 0, 21, 70, 102, 103, 125, 140, 148, 161, 164, 184, 198, 210, 210, 214, 228, 232, 234, 256, 285, 292, 299, 333, 342, 377, 396, 406, 412, 437, 454, 480, 517, 517, 562], "ζ = 1/2*": [-53, 16, 46, 61, 74, 107, 109, 115, 133, 138, 152, 166, 188, 191, 205, 213, 220, 227, 241, 245, 256, 273, 292, 297, 330, 343, 373, 398, 406, 418, 440, 455, 489, 517, 518, 563], "ζ = 1": [-65, -5, 72, 77, 88, 94, 111, 119, 123, 134, 140, 159, 191, 197, 198, 212, 225, 237, 244, 246, 259, 271, 286, 293, 327, 344, 368, 399, 412, 421, 442, 455, 497, 516, 520, 563]}, "(0, 0, ζ)": {"ζ = 0": [0, 0, 0, 21, 70, 102, 103, 125, 140, 148, 161, 164, 184, 198, 210, 210, 214, 228, 232, 234, 256, 285, 292, 299, 333, 342, 377, 396, 406, 412, 437, 454, 480, 517, 517, 562], "ζ = 1/8*": [-18, 13, 37, 40, 72, 96, 107, 127, 135, 149, 163, 166, 182, 199, 204, 206, 219, 232, 235, 239, 255, 285, 292, 298, 334, 340, 376, 393, 408, 412, 433, 460, 480, 515, 517, 563], "ζ = 1/4*": [9, 25, 54, 70, 74, 92, 110, 118, 143, 153, 164, 171, 176, 195, 199, 203, 227, 232, 240, 248, 259, 282, 291, 296, 333, 340, 374, 384, 410, 413, 429, 468, 481, 512, 518, 564], "ζ = 1/2": [36, 49, 60, 62, 86, 99, 115, 128, 148, 157, 162, 172, 178, 184, 197, 200, 231, 236, 241, 255, 272, 283, 290, 305, 308, 359, 362, 368, 411, 415, 430, 474, 484, 505, 520, 566]}}, "density_of_states": {"bin_width_cm-1": 40, "percent_of_modes": [2, 7, 10, 9, 11, 11, 8, 8, 5, 5, 7, 4, 6, 3, 3], "percent_imaginary": 1.3}, "mean_frequency_cm-1": null, "zero_point_energy_meV_per_atom": null, "vibrational_entropy_J_per_K_mol_atoms": null, "isochoric_heat_capacity_J_per_K_mol_atoms": null}, "structure": {"cell": {"a": 5.27, "b": 9.763, "c": 6.035, "beta": 93.07}, "sites": [["Cu", "2a", 0, 0, 0], ["Cu", "4c", 0.2415, 0.2507, 0.7566], ["Cr", "2b", 0, 0.9875, 0.5], ["F", "2a", 0, 0.1974, 0], ["F", "2a", 0, 0.7995, 0], ["F", "2b", 0, 0.1877, 0.5], ["F", "2b", 0, 0.7913, 0.5], ["F", "4c", 0.2253, 0.003, 0.7585], ["F", "4c", 0.235, 0.4741, 0.6978]], "relaxed_in": "r²SCAN+U (U = 1 eV on Cr)", "starting_structure": "a calculated one from the Alexandria database"}, "ground_state": {"method": "r²SCAN+U", "program": "our DFT code", "energy_above_hull_meV_per_atom": 98, "magnetic_order": "ferrimagnetic"}, "notes_on_the_results": {"notes": ["There are imaginary modes at 2 of the 6 wavevectors that were calculated. The lowest calculated mode is 65i cm⁻¹ at the zone-boundary point q = (1, 0, 0) ≡ (0, 1, 0). It has 79% of its kinetic energy on F and 13% on Cu. F moves furthest. So the crystal, as calculated, would distort at 0 K, unless zero-point motion prevents it. Heat can make such a structure stable, which harmonic phonons can't show.", "The sums over the modes don't count as values, since they need every mode to be real. With every imaginary mode, which is 1.3% of all, taken as a real one of the same size, the sums over the zone give a mean frequency of 260 cm⁻¹, a zero-point energy of 48.3 meV per atom, and at 298 K an entropy of 26.5 and a heat capacity of 21.4 J/(K·mol of atoms). The lowest gap in the spectrum runs from 445 to 451 cm⁻¹.", "It's calculated as a metal, without LO–TO splitting, so if the real crystal has a gap, the top of each band of modes may be too low.", "Its d or f orbitals are ordered, and how its modes split depends on which of their states the search found.", "The remaining notes are on the crystal's structure and ground state.", "The crystal's relaxation began in space group C222 with 12 atoms in the primitive cell, and didn't keep that symmetry.", "The crystal comes out as a metal with its U, which suits insulators: a U favours moments, and an order of charges or orbitals that would open a gap can be missed."]}, "run_times": {"this_property": ["Our DFT code, r²SCAN+U single point, 230 runs (spin-polarised): from 55 s (24 atoms, 240 k-points) to 22 min (48 atoms, 280 k-points) on 16 vCPUs, summing to 20 h.", "phonopy, phonon spectrum and thermal properties from given force constants (12 atoms): 3 s on 4 vCPUs (Intel Xeon).", "phonopy, phonon density of states from given force constants (12 atoms): 2 s on 4 vCPUs (Intel Xeon).", "phonopy, phonon dispersion from given force constants (12 atoms): 2 s on 4 vCPUs (Intel Xeon).", "Together these used 313 vCPU-hours."]}}